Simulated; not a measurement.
{"molecule": "CBrI2", "what": "The cross section and rate for the ionisation of bromodiiodomethyl radical by electrons, with its polarisability, in the gas", "formula": "CBrI2", "about": "Each species is calculated as one molecule in vacuum, in its lowest form found. Molecules are chosen to fill series, and some have never been made.", "series": ["The ions of MBrI2, in the gas", "The ions of CI2X, in the gas", "The ions of CBrX2, in the gas", "The ions of CBrₙI2, in the gas", "The ions of CBr₃₋ₙIₙ, in the gas", "The ions of CBrIₙ, in the gas"], "method": {"structure": "The lowest form found of the neutral, a doublet, from starts that the learned potential OrbMol-v2 proposed. It was relaxed in ωB97X-D3(BJ), in PySCF.", "cross_section": "The binary-encounter-Bethe (BEB) model of Kim and Rudd (Phys. Rev. A 50, 3954), a formula with no fitted constant, on the binding and kinetic energies of Hartree–Fock orbitals from PySCF 2.15.1. Those are in def2-TZVP. The level with the largest share (87%) of the orbital that ωB97X-D3(BJ)'s ion lacks is moved to ωB97M-V's vertical ionisation energy, as is any that lies above that, and the others keep Hartree–Fock's energies, which are often too deep. The rates depend strongly on those levels, so they're rougher than the peak. It's the total over all the ions that a collision gives, but leaves out excitation followed by autoionisation. Orbitals of like energies are listed together. Atoms beyond Ne have that basis uncontracted, and SBKJC core potentials, after Huo and Kim (Chem. Phys. Lett. 319, 576). Ionisation from those cores is left out.", "on_G₀W₀'s_levels": "The same sum, on ωB97X-D3(BJ)'s orbitals in that basis, with their binding energies from PySCF's G₀W₀ (density-fitted, by analytic continuation), and with no level moved. Each estimates a band of the photoelectron spectrum, without spin–orbit coupling, though beyond about 20 eV a real band often breaks up into satellites. Levels that DFT puts deeper than 40 eV only keep DFT's energies, and are marked so. A level's make-up is Löwdin's, in the free atoms' orbitals. Each spin has levels of its own, which only roughly stand for the ion's multiplets.", "dipole_and_polarisability": "ωB97M-V without its VV10 term, in PySCF, with all electrons in x2c-TZVPPall and diffuse functions. The polarisability is the electronic part alone, from the dipole in small static fields."}, "checks_against_measurements": ["On 13 measured peak cross sections of main-group molecules (etchants, CO2 and halides of Si, Ga, Ge and Sn), BEB on Hartree–Fock's levels is off by a mean of 1.54 Å² (20.6%), and it misses the limits that were set beforehand (20% in values, 50% in their differences, and 85% of those with the right sign). Its mean signed error is -9.8%, and its largest is 3.71 Å². Its differences between related molecules are 38% off, and 10 of the 11 that are clearly not zero have the right sign. On those 13, BEB on G₀W₀'s levels is off by 22.7%, and misses the limits too. On 7 more (alcohols, oxides of nitrogen and C2H2), which are too few to judge, the two are off by 12.5% and 20.6%, or 16.1% and 19.5% with a rough value for SiMe4.", "The rates, and the cross sections away from the peak, aren't checked.", "On 240 measured photoelectron bands up to 20 eV, of 50 small closed-shell molecules with no metal (matched in order), G₀W₀ is off by a mean of 0.24 eV (1.6%) and at most 1.0 eV, which passes the limit of 3% that was set beforehand. On 58 measured first bands of closed shells, many with heavy atoms, G₀W₀ is off by a mean of 0.15 eV (1.3%) and at most 0.5 eV, which passes the limit of 3% that was set beforehand. Radicals' aren't checked.", "On 16 measured polarisabilities (of hydrides, halides, three metallocenes and OsO4), ωB97M-V is off by a mean of 0.31 Å³ (3.6%), which passes the limit of 6% that was set beforehand, as do its trends. It had no case like this one, so this counts as unchecked."], "vertical_ionisation_energy_eV": {"ωB97M-V": 7.69, "PBE0-D3(BJ)": 7.67, "r²SCAN-D4": 7.58, "B2GP-PLYP-D3(BJ)": 7.52, "CCSD(T)": 7.6}, "Hartree–Fock_orbitals_[binding_eV,kinetic_eV,electrons]": [[9.1, 24.7, 1, "moved to the ionisation energy"], [10.1, 15.3, 2], [10.4, 13.7, 1], [10.8, 14.6, 3], [11.0, 14.6, 1], [11.5, 19.5, 2], [11.7, 17.8, 1], [12.8, 15.6, 1], [14.6, 18.4, 1], [15.0, 20.5, 2], [15.3, 22.5, 1], [15.7, 24.2, 1], [19.3, 24.9, 1], [20.8, 24.5, 1], [25.1, 12.0, 2], [26.6, 14.8, 1], [27.1, 16.9, 1], [30.2, 16.7, 1], [31.1, 20.9, 1], [309.3, 436.3, 2]], "BEB_cross_section_Å²": {"8 eV": 0.0445, "10 eV": 0.342, "12 eV": 1.55, "15 eV": 4.23, "20 eV": 8.22, "30 eV": 12.8, "50 eV": 15.6, "70 eV": 15.6, "100 eV": 14.4, "200 eV": 10.6, "500 eV": 5.88, "1000 eV": 3.48}, "its_peak": {"eV": 58, "Å²": 15.7}, "BEB_rate_coefficient_for_Maxwellian_electrons_m³_per_s": {"kT = 2 eV": {"value": 8.3e-16, "with_the_methods'_highest_and_lowest_ionisation_energies": [8.3e-16, 8.7e-16]}, "kT = 3 eV": {"value": 5.6e-15, "with_the_methods'_highest_and_lowest_ionisation_energies": [5.6e-15, 5.8e-15]}, "kT = 5 eV": {"value": 3.1e-14, "with_the_methods'_highest_and_lowest_ionisation_energies": [3.1e-14, 3.1e-14]}, "kT = 10 eV": {"value": 1.4e-13, "with_the_methods'_highest_and_lowest_ionisation_energies": [1.4e-13, 1.4e-13]}}, "on_G₀W₀'s_levels": {"G₀W₀_levels_[binding_eV,kinetic_eV,electrons,make-up]": [[8.0, 28.2, 1, "43% I 5p, 39% C 2p"], [9.7, 15.7, 2, "90% I 5p"], [10.0, 13.9, 1, "98% I 5p"], [10.4, 14.6, 2, "92% I 5p"], [10.5, 15.4, 2, "73% I 5p, 26% Br 4p"], [11.0, 17.0, 1, "55% Br 4p, 43% I 5p"], [11.0, 19.3, 2, "67% Br 4p, 29% I 5p"], [12.4, 16.1, 1, "44% Br 4p, 28% I 5p"], [13.4, 21.0, 1, "53% C 2p, 26% Br 4p"], [13.9, 19.7, 2, "40% I 5p, 31% C 2p"], [14.1, 21.8, 1, "30% Br 4p, 30% C 2p"], [14.4, 22.6, 1, "32% C 2p, 31% Br 4p"], [17.8, 26.6, 1, "28% I 5s, 25% C 2s"], [18.5, 26.8, 1, "34% I 5s, 25% C 2s"], [21.8, 12.1, 2, "80% I 5s"], [23.2, 15.5, 2, "49% I 5s, 22% Br 4s"], [26.1, 18.4, 2, "54% Br 4s, 24% C 2s"], [283.1, 435.8, 2, "100% C 1s", "DFT's"]], "BEB_cross_section_Å²": {"8 eV": 0.00503, "10 eV": 0.321, "12 eV": 1.94, "15 eV": 4.98, "20 eV": 9.31, "30 eV": 14.3, "50 eV": 17.2, "70 eV": 17.0, "100 eV": 15.7, "200 eV": 11.5, "500 eV": 6.33, "1000 eV": 3.74}, "its_peak": {"eV": 57, "Å²": 17.3}, "BEB_rate_coefficient_for_Maxwellian_electrons_m³_per_s": {"kT = 2 eV": 9.4e-16, "kT = 3 eV": 6.4e-15, "kT = 5 eV": 3.5e-14, "kT = 10 eV": 1.5e-13}, "agreement": "Its first level, at 7.96 eV, is 3% above ωB97M-V's vertical ionisation energy without its spin–orbit shift. Its peak is 10% above that on Hartree–Fock's levels, and its rate at kT = 3 eV is 15% above theirs."}, "in_ωB97M-V": {"dipole_moment_D": 0.32, "mean_polarisability_Å³": 15.5}, "atoms_in_ωB97X-D3(BJ)_Å": "C 0.000 0.000 0.000; Br -0.351 0.974 -1.535; I -1.381 0.002 1.501; I 1.921 -0.564 0.386", "run_times": ["ωB97X-D3(BJ) relaxations of a neutral species, with its vibrations, and its single points in four functionals and with spin–orbit coupling, and its ions at that structure, its Hartree–Fock orbitals and its dipole in small fields, in PySCF (4 atoms): 364 s on 8 vCPUs (AMD EPYC).", "ωB97X-D3(BJ) single points of a neutral and its cation, with the neutral's Hartree–Fock orbitals and G0W0 levels, in PySCF (4 atoms): 111 s on 4 vCPUs (AMD EPYC)."]}